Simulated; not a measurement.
{"formula": "Sn4AsTe3", "space_group": "P4/mmm", "property": "relaxed structure and formation energy", "method": {"name": "r²SCAN+rVV10", "program": "our DFT code"}, "notes": ["A learned potential took the relaxation's first steps, and DFT finished it. No distortion of lower symmetry was looked for, except any that an order of spins or orbitals brings, so the crystal may be unstable against one.", "The values with spin–orbit coupling rest on a further run, with no atom moved. All the others leave it out. In our tests on six compounds, our DFT code and VASP differed by 0.01 eV per atom on average in the coupling's effect on the formation energy.", "The hull is built from a list of measured and predicted phases of these elements, in the same method. Most of those were relaxed by a learned potential and then loosely by DFT, which in a few left the potential's cell as it was.", "The states at the Fermi level are averaged over about 0.1 eV.", "A label such as Sn1 counts that element's sites, in the structure's order.", "The formation energy is relative to grey Sn, grey As and trigonal Te.", "Our list of phases has no other structure of this formula, so none was compared."], "structure": {"cell": {"a": 4.351, "c": 12.456}, "sites": [["Sn", "1a", 0, 0, 0], ["Sn", "1b", 0, 0, 0.5], ["Sn", "2h", 0.5, 0.5, 0.228], ["As", "1c", 0.5, 0.5, 0], ["Te", "1d", 0.5, 0.5, 0.5], ["Te", "2g", 0, 0, 0.2501]], "relaxed_in": "r²SCAN+rVV10", "before_relaxation": {"source": "a calculated one from the Alexandria database", "space_group": "P4/mmm", "cell": {"a": 4.393, "c": 12.674}, "sites": [["Sn", "1a", 0, 0, 0], ["Sn", "1b", 0, 0, 0.5], ["Sn", "2h", 0.5, 0.5, 0.2284], ["As", "1c", 0.5, 0.5, 0], ["Te", "1d", 0.5, 0.5, 0.5], ["Te", "2g", 0, 0, 0.25]]}}, "values": {"formation_energy_eV_per_atom": -0.179, "energy_above_hull_meV_per_atom": 57, "cohesive_energy_eV_per_atom": 3.23, "band_gap_eV": 0.0, "states_at_fermi_level_per_eV_per_atom": 0.39, "unenhanced_sommerfeld_coefficient_mJ_per_K2_per_mol_of_atoms": 0.92, "density_g_per_cm3": 6.57, "volume_Å3_per_atom": 29.48, "magnetic_order": "none", "formation_energy_with_spin_orbit_eV_per_atom": -0.169, "band_gap_with_spin_orbit_eV": 0.0, "states_at_fermi_level_with_spin_orbit_per_eV_per_atom": 0.39, "dimensions_of_bonding": 3, "is_polar": false, "nearest_neighbours_Å": {"Sn–As": 2.84, "Sn–Te": 3.08}, "neighbours": {"Sn1": "4 As at 3.08 Å and 2 Te at 3.12 Å [SnAs₄Te₂ octahedron]", "Sn2": "6 Te (4 at 3.08 and 2 at 3.11 Å) [SnTe₆ octahedron]", "Sn3": "1 As at 2.84 Å and 5 Te (4 at 3.09 and 1 at 3.39 Å) [SnAsTe₅ octahedron, angles 85 to 95°]", "As": "6 Sn (2 at 2.84 and 4 at 3.08 Å)", "Te1": "6 Sn (4 at 3.08 and 2 at 3.39 Å)", "Te2": "6 Sn (4 at 3.09, 1 at 3.11 and 1 at 3.12 Å)"}, "lowest_mixture_of_other_formulas": [{"formula": "SnTe", "space_group": "Fm-3m", "share_of_atoms": 0.75, "formation_energy_eV_per_atom": -0.283, "structure_is_from": "the Materials Project"}, {"formula": "SnAs", "space_group": "I4mm", "share_of_atoms": 0.25, "formation_energy_eV_per_atom": -0.094, "structure_is_by_analogy": true}], "energy_above_that_mixture_meV_per_atom": 57}, "notes_on_the_results": {"notes": ["Through its 4 As and 2 Te, Sn1 shares edges with 12 Sn, and corners with 6 Sn (Sn–As/Te–Sn 180°). Through its 6 Te, Sn2 shares edges with 12 Sn, and corners with 6 Sn (Sn–Te–Sn 180°). Through its 1 As and 5 Te, Sn3 shares edges with 12 Sn, and corners with 6 Sn (Sn–As/Te–Sn 170 to 180°).", "No lower state came from starting with parallel or opposed spins. The first, coarse run had moments, which died in the relaxation."], "on_the_method": {"known_error": "On compounds with a large volume per atom in our tests, it missed measured formation enthalpies by 0.06 eV per atom and volumes by 1.7% on average. Its competing phases and elements may have used any of our builds. Put on one zero, their energies agreed within 0.13 meV per atom in nine of ten, but about one magnetic run in fifty ended in another state."}}, "run_times": {"relaxation_and_ground_state": ["The learned potential PET-MAD, first guess at the structure, which DFT may not use (8 atoms): 11 s on 4 vCPUs (AMD EPYC).", "Our DFT code, r²SCAN+rVV10 single point, 5 runs (8 atoms): from 8 s (128 k-points, light settings) to 14 s (128 k-points, spin-polarised, light settings) on 4 vCPUs, summing to 56 s.", "Our DFT code, r²SCAN+rVV10 single point, 3 runs (16 atoms, 64 k-points, spin-polarised, light settings): 9 to 10 s each on 16 vCPUs (AMD EPYC), summing to 28 s.", "Our DFT code, r²SCAN+rVV10 relaxation, 3 runs (8 atoms): from 11 s (384 k-points, 4 steps) to 16 s (144 k-points, spin-polarised, 6 steps) on 16 vCPUs (AMD EPYC), summing to 40 s.", "Our DFT code, r²SCAN+rVV10 single point with band energies (8 atoms, 196 k-points, bands at 111 k-points): 7 s on 16 vCPUs (AMD EPYC).", "Our DFT code, r²SCAN+rVV10 single point with density of states (8 atoms, 147 k-points, 1,176-point k-mesh for the density of states): 8 s on 16 vCPUs (AMD EPYC).", "Our DFT code, r²SCAN+rVV10+SOC single point with density of states (8 atoms, 147 k-points, 1,176-point k-mesh for the density of states): 27 s on 16 vCPUs (AMD EPYC).", "Together these used 34 vCPU-minutes."]}}